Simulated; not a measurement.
{"formula": "YMg4Rh", "space_group": "Pmma", "property": "Bader charges", "method": {"name": "r²SCAN, with Bader's analysis of the density", "program": "our DFT code", "known_error": "In our tests on over 100 crystals, our DFT code's and VASP's mean charges of an element differed by 0.01 e in the median, and by about 0.3 e at most, in perchlorates, where our DFT code's match a calculation with all the electrons."}, "notes": ["Sites are numbered by element in the order of the structure's list, and are given only where an element's atoms differ by 0.05 e or more.", "A Bader charge is not an oxidation state: in a salt it's usually smaller, and in an alloy it also counts how the atoms share the space.", "Our own script averages the atoms' charges, and gives any maximum of the density on a bond between two like atoms of a non-metal or metalloid to those atoms.", "Electrons between the atoms, as in an electride, count as an atom's unless the density has a maximum there."], "structure": {"cell": {"a": 8.432, "b": 4.267, "c": 7.345}, "sites": [["Y", "2e", 0.25, 0, 0.4108], ["Mg", "2a", 0, 0, 0], ["Mg", "2f", 0.25, 0.5, 0.0422], ["Mg", "4j", 0.0641, 0.5, 0.6966], ["Rh", "2e", 0.25, 0, 0.7828]], "relaxed_in": "r²SCAN", "starting_structure": "a calculated one from the Alexandria database"}, "values": {"mean_charges_e": {"Y": 1.34, "Mg": 0.82, "Rh": -4.6}, "charges_of_unlike_sites_e": {"Mg1": 1.26, "Mg2": 0.46, "Mg3": 0.77}, "mean_basin_volumes_Å3": {"Y": 21.6, "Mg": 14.2, "Rh": 53.9}}, "ground_state": {"method": "r²SCAN", "program": "our DFT code", "energy_above_hull_meV_per_atom": 32, "magnetic_order": "none"}, "run_times": {"this_property": ["Our DFT code, r²SCAN single point with Bader charges (12 atoms, 360 k-points): 15 s on 16 vCPUs (AMD EPYC)."]}}